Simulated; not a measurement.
{"formula": "CaAgZnF6", "space_group": "P4_2nm", "property": "infrared spectrum", "method": {"name": "r²SCAN, from the harmonic vibrations at Γ and the Born charges, with those charges from Berry phases, and with the electronic permittivity in HSE06", "program": "dft", "known_error": "In our tests of r²SCAN on 200 measured infrared and Raman lines of 41 crystals, half of the frequencies were within 1.6% and nine in ten within 7%, soft ones worst, but no intensity was compared with a measurement; none of those tests was on a magnet."}, "notes": ["In our tests HSE06's electronic permittivity was 5% below the measured one in MnO, and 7 to 25% below PBEsol+U's in four oxides.", "By symmetry, the optical modes are 3B1 + 9B2, seen in Raman spectra alone; 8A1 + 14E, seen in both Raman and infrared spectra; and 3A2, seen in neither.", "Only a few kinds of bond are examined in naming a mode's motion, so it may also stretch others.", "The magnetic order has less symmetry than the atoms, and the modes are averaged over its domains, so any splitting that it causes is left out.", "The lines are at their harmonic, transverse frequencies, and a negative one is imaginary. Stability away from Γ wasn't calculated. Intensities are areas, averaged over directions and for a mole of the formula as it's written. A relative one has the largest as 100, and is null where symmetry forbids the line. Brackets give the direction of the field that is absorbed. Only the main shares of the kinetic energy are given.", "The remaining notes are on the crystal's structure and ground state.", "r²SCAN can choose the wrong magnetic order, or give one to a crystal that really has none."], "caution": "Some of these results are doubtful; see the notes after them.", "structure": {"cell": {"a": 4.909, "c": 10.37}, "sites": [["Ag", "2a", 0, 0, 0], ["Ca", "2a", 0, 0, 0.3291], ["Zn", "2a", 0, 0, 0.6667], ["F", "4c", 0.1862, 0.1862, 0.8161], ["F", "4c", 0.1974, 0.1974, 0.5089], ["F", "4c", 0.2163, 0.2163, 0.166]], "relaxed_in": "r²SCAN", "starting_structure": "a calculated one from the Alexandria database"}, "values": {"infrared_active_lines": 22, "strongest_line_cm-1": null, "as_calculated_for_the_unstable_structure": {"strongest_line_cm-1": 402, "its_intensity_km_per_mol": 819, "total_intensity_km_per_mol": 2393, "highest_polar_longitudinal_frequency_cm-1": 517, "lines": [{"frequency_cm-1": -85, "symmetry": "E (⊥ c)", "relative_intensity": 6, "raman_active": true, "kinetic_energy": "F 88%", "motion": "stretches Ag–F"}, {"frequency_cm-1": 30, "symmetry": "B1", "relative_intensity": null, "raman_active": true, "kinetic_energy": "F 100%"}, {"frequency_cm-1": 59, "symmetry": "E (⊥ c)", "relative_intensity": 1, "raman_active": true, "kinetic_energy": "Ag 53%, F 25%, Ca 20%"}, {"frequency_cm-1": 79, "symmetry": "A2", "relative_intensity": null, "raman_active": false, "kinetic_energy": "F 100%"}, {"frequency_cm-1": 81, "symmetry": "E (⊥ c)", "relative_intensity": 2, "raman_active": true, "kinetic_energy": "Zn 37%, F 31%, Ca 22%"}, {"frequency_cm-1": 115, "symmetry": "B2", "relative_intensity": null, "raman_active": true, "kinetic_energy": "Ag 62%, Zn 16%, F 15%"}, {"frequency_cm-1": 126, "symmetry": "A2", "relative_intensity": null, "raman_active": false, "kinetic_energy": "F 100%"}, {"frequency_cm-1": 128, "symmetry": "E (⊥ c)", "relative_intensity": 7, "raman_active": true, "kinetic_energy": "F 47%, Ag 24%, Zn 19%"}, {"frequency_cm-1": 146, "symmetry": "E (⊥ c)", "relative_intensity": 3, "raman_active": true, "kinetic_energy": "F 86%"}, {"frequency_cm-1": 153, "symmetry": "E (⊥ c)", "relative_intensity": 17, "raman_active": true, "kinetic_energy": "F 64%, Ag 30%"}, {"frequency_cm-1": 165, "symmetry": "B1", "relative_intensity": null, "raman_active": true, "kinetic_energy": "F 100%"}, {"frequency_cm-1": 167, "symmetry": "B2", "relative_intensity": null, "raman_active": true, "kinetic_energy": "Zn 57%, F 25%, Ag 18%"}, {"frequency_cm-1": 172, "symmetry": "E (⊥ c)", "relative_intensity": 10, "raman_active": true, "kinetic_energy": "F 80%"}, {"frequency_cm-1": 189, "symmetry": "B2", "relative_intensity": null, "raman_active": true, "kinetic_energy": "Ca 49%, F 43%"}, {"frequency_cm-1": 197, "symmetry": "A1 (∥ c)", "relative_intensity": 0, "raman_active": true, "kinetic_energy": "Ag 53%, Zn 39%"}, {"frequency_cm-1": 202, "symmetry": "B1", "relative_intensity": null, "raman_active": true, "kinetic_energy": "F 100%"}, {"frequency_cm-1": 216, "symmetry": "E (⊥ c)", "relative_intensity": 0, "raman_active": true, "kinetic_energy": "Zn 43%, F 30%, Ca 27%"}, {"frequency_cm-1": 216, "symmetry": "A2", "relative_intensity": null, "raman_active": false, "kinetic_energy": "F 100%"}, {"frequency_cm-1": 218, "symmetry": "A1 (∥ c)", "relative_intensity": 1, "raman_active": true, "kinetic_energy": "Ca 34%, F 32%, Zn 30%"}, {"frequency_cm-1": 234, "symmetry": "E (⊥ c)", "relative_intensity": 0, "raman_active": true, "kinetic_energy": "F 37%, Ca 29%, Zn 26%"}, {"frequency_cm-1": 259, "symmetry": "E (⊥ c)", "relative_intensity": 1, "raman_active": true, "kinetic_energy": "F 66%, Ca 21%"}, {"frequency_cm-1": 284, "symmetry": "A1 (∥ c)", "relative_intensity": 68, "raman_active": true, "kinetic_energy": "F 59%, Ca 34%"}, {"frequency_cm-1": 287, "symmetry": "E (⊥ c)", "relative_intensity": 1, "raman_active": true, "kinetic_energy": "F 85%", "motion": "stretches Ag–F"}, {"frequency_cm-1": 296, "symmetry": "A1 (∥ c)", "relative_intensity": 13, "raman_active": true, "kinetic_energy": "F 89%", "motion": "stretches Ag–F"}, {"frequency_cm-1": 303, "symmetry": "B2", "relative_intensity": null, "raman_active": true, "kinetic_energy": "F 83%", "motion": "stretches Zn–F"}, {"frequency_cm-1": 321, "symmetry": "B2", "relative_intensity": null, "raman_active": true, "kinetic_energy": "F 87%"}, {"frequency_cm-1": 329, "symmetry": "A1 (∥ c)", "relative_intensity": 1, "raman_active": true, "kinetic_energy": "F 87%"}, {"frequency_cm-1": 358, "symmetry": "E (⊥ c)", "relative_intensity": 54, "raman_active": true, "kinetic_energy": "F 79%, Ag 20%", "motion": "stretches Ag–F"}, {"frequency_cm-1": 360, "symmetry": "A1 (∥ c)", "relative_intensity": 0, "raman_active": true, "kinetic_energy": "F 99%", "motion": "stretches Ag–F and Zn–F"}, {"frequency_cm-1": 367, "symmetry": "B2", "relative_intensity": null, "raman_active": true, "kinetic_energy": "F 85%", "motion": "stretches Ag–F"}, {"frequency_cm-1": 393, "symmetry": "E (⊥ c)", "relative_intensity": 0, "raman_active": true, "kinetic_energy": "F 76%", "motion": "stretches Zn–F"}, {"frequency_cm-1": 402, "symmetry": "E (⊥ c)", "relative_intensity": 100, "raman_active": true, "kinetic_energy": "F 71%, Ca 22%", "motion": "stretches Zn–F"}, {"frequency_cm-1": 413, "symmetry": "B2", "relative_intensity": null, "raman_active": true, "kinetic_energy": "F 89%", "motion": "stretches Ag–F and Zn–F"}, {"frequency_cm-1": 427, "symmetry": "B2", "relative_intensity": null, "raman_active": true, "kinetic_energy": "F 80%, Ca 15%", "motion": "stretches Ag–F"}, {"frequency_cm-1": 430, "symmetry": "A1 (∥ c)", "relative_intensity": 0, "raman_active": true, "kinetic_energy": "F 98%", "motion": "stretches Ag–F"}, {"frequency_cm-1": 479, "symmetry": "A1 (∥ c)", "relative_intensity": 2, "raman_active": true, "kinetic_energy": "F 98%", "motion": "stretches Zn–F"}, {"frequency_cm-1": 492, "symmetry": "B2", "relative_intensity": null, "raman_active": true, "kinetic_energy": "F 93%", "motion": "stretches Zn–F"}]}}, "ground_state": {"method": "r²SCAN", "program": "dft", "energy_above_hull_meV_per_atom": 75, "magnetic_order": "antiferromagnetic"}, "notes_on_the_results": {"notes": ["No line or strength counts as a value, since the structure is unstable.", "The Born charges, as means over directions and each element's atoms, are 2.27 for Ag, 2.45 for Ca, 2.45 for Zn and −1.19 for F. A line's dipole needn't follow from the mean Born charges, since their principal values run from −2.06 to −0.60 for F.", "An imaginary frequency means that in r²SCAN the crystal would distort along that vibration. Moving the atoms along the vibration at 85i cm⁻¹ would lower the space group to Cm or Pc, or further, depending on how its components are combined.", "The remaining notes are on the crystal's structure and ground state.", "Without a U, the gap in r²SCAN of a compound with moments on an open d shell can be several times too narrow."]}, "run_times": {"this_property": ["r²SCAN finite-difference Γ-point phonons with their ground state (36 atoms, 72 k-points, spin-polarised): 78 min on 16 vCPUs (Intel Xeon).", "r²SCAN single point with Berry-phase polarisation, 55 runs (36 atoms, 128 k-points, spin-polarised): 85 s to 4.4 min each on 16 vCPUs, summing to 2.5 h.", "HSE06 single point (36 atoms, 24 k-points, spin-polarised): 4.6 min on 16 vCPUs (Intel Xeon).", "HSE06 DFPT permittivity and Born charges with their ground state (36 atoms, 24 k-points, further k-points of its own for the field's response, spin-polarised): 31 min on 32 vCPUs (Intel Xeon).", "Together these used 78 vCPU-hours."]}}